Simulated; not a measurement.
{"formula": "LaY2Ru", "space_group": "Cmcm", "property": "plasma frequency and Fermi velocity", "method": {"name": "r²SCAN", "program": "The DFT code and BoltzTraP2 26.3.1", "known_error": "In our tests on 28 metals, its plasma frequencies missed the measured ones by 13% in the median and were mostly too high, most of all in the magnets Fe and FeSn, at 1.7 and 2.6 times the measured."}, "notes": ["BoltzTraP2 interpolated the bands from 1120 irreducible k-points. The sums over the Fermi surface are at 300 K, without spin–orbit coupling. The plasma frequency is Drude's, unscreened. All electrons are taken to have one mean free path λ, which isn't calculated. Correlations that make electrons heavier are left out.", "These are the figures of the magnetic order that is given, and can change much with that order."], "caution": "The crystal's structure or ground state is in some doubt; see the notes after the results.", "structure": {"cell": {"a": 3.875, "b": 12.397, "c": 9.556}, "sites": [["La", "4c", 0, 0.0831, 0.25], ["Y", "8f", 0, 0.3533, 0.0749], ["Ru", "4c", 0, 0.737, 0.25]], "relaxed_in": "r²SCAN", "starting_structure": "a calculated one from the Alexandria database"}, "values": {"plasma_frequency_eV": 2.46, "rms_fermi_velocity_1e5_m_per_s": 2.59, "resistivity_times_mean_free_path_1e-16_ohm_m2": 22.7, "lowest_plasma_frequency_eV": 2.08, "highest_plasma_frequency_eV": 2.9, "resistivity_times_mean_free_path_along_best_axis_1e-16_ohm_m2": 17.8, "resistivity_times_mean_free_path_along_worst_axis_1e-16_ohm_m2": 27.8, "spin_polarisation_of_current_percent": 5}, "ground_state": {"method": "r²SCAN", "program": "dft", "energy_above_hull_meV_per_atom": 38, "magnetic_order": "ferromagnetic", "kind_of_order_is_decided_in_this_method": false}, "notes_on_the_results": {"notes": ["The plasma frequency is 2.90 eV along c, 2.32 along a and 2.08 along b, with a root mean square of 2.46.", "The resistivity times λ is 17.8 × 10⁻¹⁶ Ω m² along c, 25.0 along a and 27.8 along b, with a harmonic mean of 22.7.", "The mean plasma frequency is 1.78 eV for the majority spin and 1.69 eV for the minority spin, which add in squares. In these sums the two spins have 0.41 and 0.58 states per eV and atom, with root-mean-square velocities of 2.92 and 2.33 × 10⁵ m/s. With one relaxation time, the current's spin polarisation is 5%, in favour of the majority spin.", "The remaining notes are on the crystal's structure and ground state.", "Another structure of this formula, one from Alexandria in space group Pnma, lies 38 meV per atom below the crystal.", "The magnetic order is undecided, since a rougher run with opposed spins, which are slight within the atomic spheres, ended near or below parallel spins and wasn't followed up. DFT often gives a metal weak moments that the real one lacks, so this one's may not be real."]}, "run_times": {"this_property": ["r²SCAN single point with band energies, 8 runs (8 atoms, 432 k-points, spin-polarised): from 33 s (bands at 68 k-points) to 93 s (bands at 171 k-points) on 16 vCPUs, summing to 6.8 min.", "BoltzTraP2, band interpolation and Boltzmann transport, 4 runs (8 atoms): from 4 s (17 bands, 171 irreducible k-points) to 12 s (17 bands, 1,120 irreducible k-points) on 4 vCPUs (AMD EPYC), summing to 27 s.", "Together these used 1.9 vCPU-hours."]}}